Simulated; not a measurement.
{"formula": "AgIn0.367Al0.633O2", "space_group": "R-3m", "property": "random alloy", "of": {"alloy": "AgIn1-xAlxO2", "x": 0.633}, "method": {"name": "r²SCAN on a special quasirandom cell of 120 atoms, at 0 K and without the entropy of mixing; the gap is HSE06's without spin–orbit coupling, self-consistent on one k-point, plus what a dense mesh adds in the end members, and with degenerate band edges averaged", "program": "The DFT code, and icet 4.0 for the arrangement", "known_error": "In our tests on 80 compounds of Cu or Ag, HSE06 missed the measured gap by 0.35 eV on average, and was usually too narrow; in 15 alloys, mostly of tetrahedral semiconductors, its bowing was 0.2 eV off on average."}, "notes": ["The distances are means over each shared site's 6 nearest atoms.", "Coordinates of k are in the reciprocal axes of the conventional cell."], "structure": {"cell": {"a": 3.027, "c": 18.582}, "sites": [["Ag", "3a", 0, 0, 0], [{"In": 0.367, "Al": 0.633}, "3b", 0, 0, 0.5], ["O", "6c", 0, 0, 0.1128]], "relaxed_in": "r²SCAN", "starting_structure": "one between the relaxed AgInO2 and AgAlO2, both begun in the structure of AgInO2, which is a measured one from the Crystallography Open Database"}, "values": {"band_gap_eV": 2.33, "band_gap_with_spin_orbit_eV": 2.32, "gap_type": "indirect", "valence_top_at": "zone-boundary point k = (0, 0.5, 1)", "conduction_bottom_at": "Γ", "least_direct_gap_at_the_points_calculated_eV": 4.23, "bowing_at_this_x_eV": 0.22, "end_members_gaps_in_this_structure_eV": {"AgInO2": 1.62, "AgAlO2": 2.81}, "mixing_energy_meV_per_atom": 43.4, "interaction_parameter_eV_per_shared_site": 0.748, "formation_energy_eV_per_atom": -1.794, "density_g_per_cm3": 6.72, "volume_Å3_per_atom": 12.29, "volume_above_vegards_law_percent": -0.1, "mean_nearest_neighbour_distances_Å": {"In–O": 2.15, "Al–O": 1.94}}, "ground_state": {"method": "r²SCAN", "program": "dft", "energy_above_hull_meV_per_atom": 43}, "notes_on_the_results": {"notes": ["The structure is the supercell's average, in AgInO2's symmetry, and the atoms lie up to 0.32 Å from its sites. A learned potential took the relaxation's first steps, and DFT finished it.", "The formation energy is relative to fcc Ag, tetragonal In, fcc Al and O₂ molecules."]}, "run_times": {"this_property": ["r²SCAN single point, 6 runs: from 3 s (4 atoms, 196 k-points, spin-polarised) to 10 s (8 atoms, 128 k-points, spin-polarised, light settings) on 4 vCPUs (AMD EPYC), summing to 33 s.", "r²SCAN relaxation (4 atoms, 432 k-points, 5 steps): 5 s on 4 vCPUs (AMD EPYC).", "r²SCAN single point with band energies, 2 runs (4 atoms, 400 k-points): 5 s (bands at 33 k-points) and 9 s (bands at 214 k-points) on 4 vCPUs (AMD EPYC).", "The learned potential PET-MAD, first guess at the structure, which DFT may not use (4 atoms): 11 s on 4 vCPUs (AMD EPYC).", "r²SCAN single point, 4 runs (4 atoms): from 6 s (1,024 k-points) to 10 s (240 k-points) on 4 vCPUs (Intel Xeon), summing to 32 s.", "r²SCAN relaxation, 3 runs (4 atoms): from 7 s (196 k-points, 2 steps) to 10 s (196 k-points, 6 steps) on 4 vCPUs (Intel Xeon), summing to 26 s.", "r²SCAN relaxation (120 atoms, 2×2×2 k-mesh, 4 steps): 2.0 min on 16 vCPUs (Intel Xeon).", "r²SCAN single point with band energies, 4 runs (4 atoms): from 5 s (256 k-points, bands at 155 k-points) to 7 s (30 k-points, bands at 5 k-points) on 4 vCPUs (Intel Xeon), summing to 24 s.", "r²SCAN single point with band energies (120 atoms, 1 k-point, bands at 19 k-points): 2.6 min on 16 vCPUs (Intel Xeon).", "The learned potential PET-MAD, relaxations of the shaken end members, with the choice of their supercell (120 atoms): 67 s on 4 vCPUs (AMD EPYC).", "HSE06 single point with band energies, 4 runs (4 atoms, bands at 5 k-points): from 5 s to 16 s (both of those: 256 k-points) on 16 vCPUs, summing to 49 s.", "icet and the learned potential PET-MAD, search for a special quasirandom structure, and its relaxation to start DFT from (120 atoms): 36 s on 4 vCPUs (AMD EPYC).", "r²SCAN+SOC single point with band energies, 2 runs (4 atoms, 30 k-points, bands at 5 k-points): 8 to 12 s each on 4 vCPUs (Intel Xeon).", "HSE06 single point with unfolded bands (120 atoms, 1 k-point, bands at 5 k-points): 78 min on 16 vCPUs (Intel Xeon).", "Together these used 23 vCPU-hours.", "Its runs, timed or not, include those on its pure end members."]}}